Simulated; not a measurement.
{"formula": "Sr2TaMoO6", "space_group": "Fm-3m", "property": "infrared spectrum", "method": {"name": "r²SCAN+U (U = 2.7 eV on Mo), from the harmonic vibrations at Γ and the Born charges, with those charges from Berry phases, and with the electronic permittivity in HSE06", "program": "dft", "known_error": "In our tests of r²SCAN on 200 measured infrared and Raman lines of 41 crystals, half of the frequencies were within 1.6% and nine in ten within 7%, soft ones worst, but no intensity was compared with a measurement; none of those tests was on a magnet."}, "notes": ["In our tests HSE06's electronic permittivity was 5% below the measured one in MnO, and 7 to 25% below PBEsol+U's in four oxides.", "By symmetry, the optical modes are A1g + Eg + 2T2g, seen in Raman spectra alone; 4T1u, seen in infrared spectra alone; and T1g + T2u, seen in neither.", "Only a few kinds of bond are examined in naming a mode's motion, so it may also stretch others.", "The magnetic order has less symmetry than the atoms, and the modes are averaged over its domains, so any splitting that it causes is left out.", "The lines are at their harmonic, transverse frequencies, and a negative one is imaginary. Stability away from Γ wasn't calculated. Intensities are areas, averaged over directions and for a mole of the formula as it's written. A relative one has the largest as 100, and is null where symmetry forbids the line. Only the main shares of the kinetic energy are given.", "The values leave out spin–orbit coupling.", "The remaining notes are on the crystal's structure and ground state.", "The gap in r²SCAN+U may be too narrow, but a U on Mo or W can also open a gap in a crystal that is really a metal.", "r²SCAN+U can choose the wrong magnetic order, or give one to a crystal that really has none."], "caution": "Some of these results are doubtful; see the notes after them.", "structure": {"cell": {"a": 8.101}, "sites": [["Sr", "8c", 0.25, 0.25, 0.25], ["Ta", "4a", 0, 0, 0], ["Mo", "4b", 0.5, 0.5, 0.5], ["O", "24e", 0.2433, 0, 0]], "relaxed_in": "r²SCAN+U (U = 2.7 eV on Mo)", "starting_structure": "a calculated one from the Alexandria database"}, "values": {"infrared_active_lines": 4, "strongest_line_cm-1": null, "as_calculated_for_the_unstable_structure": {"strongest_line_cm-1": 612, "its_intensity_km_per_mol": 7078, "total_intensity_km_per_mol": 12059, "highest_polar_longitudinal_frequency_cm-1": 771, "lines": [{"frequency_cm-1": -149, "symmetry": "T1g", "relative_intensity": null, "raman_active": false, "kinetic_energy": "O 100%"}, {"frequency_cm-1": 85, "symmetry": "T1u", "relative_intensity": 17, "raman_active": false, "kinetic_energy": "Sr 66%, O 17%"}, {"frequency_cm-1": 98, "symmetry": "T2g", "relative_intensity": null, "raman_active": true, "kinetic_energy": "Sr 98%"}, {"frequency_cm-1": 237, "symmetry": "T2u", "relative_intensity": null, "raman_active": false, "kinetic_energy": "O 100%"}, {"frequency_cm-1": 268, "symmetry": "T1u", "relative_intensity": 22, "raman_active": false, "kinetic_energy": "Ta 55%, Mo 26%, O 18%"}, {"frequency_cm-1": 308, "symmetry": "T1u", "relative_intensity": 32, "raman_active": false, "kinetic_energy": "O 52%, Mo 47%"}, {"frequency_cm-1": 385, "symmetry": "T2g", "relative_intensity": null, "raman_active": true, "kinetic_energy": "O 98%"}, {"frequency_cm-1": 612, "symmetry": "T1u", "relative_intensity": 100, "raman_active": false, "kinetic_energy": "O 95%", "motion": "stretches Mo–O and Ta–O"}, {"frequency_cm-1": 704, "symmetry": "Eg", "relative_intensity": null, "raman_active": true, "kinetic_energy": "O 100%", "motion": "stretches Ta–O and Mo–O"}, {"frequency_cm-1": 866, "symmetry": "A1g", "relative_intensity": null, "raman_active": true, "kinetic_energy": "O 100%", "motion": "stretches Ta–O and Mo–O"}]}}, "ground_state": {"method": "r²SCAN+U", "program": "dft", "energy_above_hull_meV_per_atom": 22, "magnetic_order": "antiferromagnetic"}, "notes_on_the_results": {"notes": ["No line or strength counts as a value, since the structure is unstable.", "The Born charges, as means over directions and each element's atoms, are 2.62 for Sr, 7.49 for Ta, 3.37 for Mo and −2.68 for O. A line's dipole needn't follow from the mean Born charges, since their principal values run from −4.80 to −1.63 for O. A flat surface's strongest phonon polariton, at which the permittivity is −1, lies at 745 cm⁻¹.", "An imaginary frequency means that in r²SCAN+U the crystal would distort along that vibration. Moving the atoms along the vibration at 149i cm⁻¹ would lower the space group to I4/m, R-3 or C2/m, or further, depending on how its components are combined.", "The remaining notes are on the crystal's structure and ground state.", "The crystal lies 22 meV per atom above another structure of this formula, one from Alexandria in space group P2_1/c."]}, "run_times": {"this_property": ["r²SCAN+U finite-difference Γ-point phonons with their ground state (20 atoms, 64 k-points, spin-polarised): 54 s on 16 vCPUs (AMD EPYC).", "r²SCAN+U single point with Berry-phase polarisation, 5 runs (20 atoms, 100 k-points, spin-polarised): 9 to 18 s each on 4 vCPUs (AMD EPYC), summing to 79 s.", "r²SCAN+U single point with Berry-phase polarisation, 8 runs (20 atoms, 100 k-points, spin-polarised): 9 to 53 s each on 16 vCPUs, summing to 2.3 min.", "HSE06 single point (20 atoms, 3×3×3 k-mesh, spin-polarised): 11 s on 16 vCPUs (AMD EPYC).", "HSE06 DFPT permittivity and Born charges with their ground state (20 atoms, 3×3×3 k-mesh, further k-points of its own for the field's response, spin-polarised): 96 s on 32 vCPUs (AMD EPYC).", "Together these used 1.8 vCPU-hours."]}}